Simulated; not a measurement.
{"material": "amorphous SiO₂/largely crystalline HfO₂ with an oxide layer of 75% Y and 25% Ti", "family": "dipole layers between amorphous silica and largely crystalline hafnia", "design": {"dopant": "Ti", "codopant": "Y", "share": 75}, "added_cations_1e14_per_cm2": {"Ti": 1.81, "Y": 5.44}, "method": "Learned potentials made this structure. NEP89 quenched the two films, and PET-MAD relaxed them, and then, with every mass set to 25 u, melted the middle of the stack at 5000 K, held it at 3200 K for 4.5 ps, cooled it to 1400 K in 9 ps and then to 100 K, and relaxed it. r²SCAN at 500 eV (PAW, Γ point, dipole correction) then relaxed it for up to 12 steps, towards 0.12 eV/Å. Atoms tagged 0 stayed where the potentials put them, and those tagged 2 moved as one body. The undoped stacks' and crystalline oxides' values were calculated beforehand in the DFT code, with the same PAW files. A threshold shift is the vacuum step of a blank, which is the same stack with a layer of HfO₂, less this stack's.", "check_against_measurements": "This method missed its check: for six elements, differences between mean shifts were 0.32 V off, where 0.25 was allowed and predicting no change gives 0.44. That supports a large change's direction, and not its size. The other quantities are unchecked. Measured with Ti alone, in other stacks: about +0.25 V for 1 nm of its oxide (Maeng et al., Applied Physics Letters 96, 082905, 2010). Measured with Y alone, in other stacks: −0.14 V for 0.1 nm of its oxide, and −0.22 V for 0.7 nm (Zheng et al., IEEE Transactions on Electron Devices, 2022).", "limits": "There is no silicon channel, gate metal or fixed charge, and the layer was put at the interface by hand. The potentials have no explicit long-range electrostatics. PET-MAD's energies favour large dipoles more than r²SCAN's do, so it probably exaggerates differences between layers. The slab's free faces can set its gap. The melt's height is fixed by an assumed volume for each oxide, which the added thickness mostly repeats.", "note": "This is one small glass. Its step scatters from glass to glass by 0.6 to 1.2 V, depending on the layer, so only the mean of many is a prediction. A state's shares are as the DFT code divides it among the atoms, and another division would give other shares.", "zero_of_the_shifts": "The blank only adds HfO₂ to HfO₂, which should shift nothing, yet its vacuum step lies 0.26 ± 0.05 V from that of the stack with no layer, for an unknown cause. So the zero of these shifts is unsure by about that much, and those from the blank were mostly more negative than the measured ones. This layer's mean shift is negative from the blank and positive from the stack with no layer, so the calculation doesn't show which way it moves a threshold.", "threshold_shift_of_all_cells_V": {"mean": -0.217, "standard_error": 0.07, "cells": 128, "mean_from_the_stack_with_no_layer": 0.047}, "r2SCAN": {"vacuum_step_hafnia_less_silica_eV": -1.477, "slab_gap_eV": 3.518, "highest_filled_state_shares": {"O": 0.94, "Si": 0.0, "Hf": 0.01, "Y": 0.03, "Ti": 0.01}, "lowest_empty_state_shares": {"O": 0.21, "Si": 0.0, "Hf": 0.03, "Y": 0.01, "Ti": 0.74}, "threshold_shift_V": -0.2, "largest_force_left_eV_per_angstrom": 0.116, "dopants": {"Ti": {"effective_coordination_number": 4.48, "oxygen_bond_angstrom": 1.877, "share_of_its_oxygens_on_Si": 0.1, "share_of_its_oxygens_on_Hf": 0.8}, "Y": {"effective_coordination_number": 5.59, "oxygen_bond_angstrom": 2.283, "share_of_its_oxygens_on_Si": 0.26, "share_of_its_oxygens_on_Hf": 0.7}}, "Si_O_Si_bridges": 43, "oxygens_on_one_Si": 10, "O_O_bonds": 0}, "structure_from_the_learned_potentials": {"cell_angstrom": [10.5, 10.5, 29.0], "elements": "O O O O Si O O Si Si Si O O Si O O O O Si Si O O O O O Si Si O Si O O O O O Si Si Si O Si Si Si Si O O O O O O Si O O O O O O O O O O Si Si Si O O Si O O Si O O O Si O O O Hf O O Hf O O O Hf O O Hf O Hf Hf O O O O Hf Hf Hf O O O Hf Hf O O O O O O O Hf Hf Hf Hf O O Hf Hf O O O O Hf O O Hf Hf O Hf O Hf O O O Hf O O O O O O Hf O O O O O O O O O Y Y O Ti O Ti O Y O O Y O O Y O Y O", "tags": "010010111110011101101110100110101000000001110010011010100001000001101110212112121222212221121112211222222211111112221111121121121212121222221211111111111111111111111", "positions_angstrom": [[6.782, 2.084, 7.45], [9.395, 8.312, 10.618], [2.41, 1.189, 8.247], [6.141, 0.869, 5.21], [0.574, 5.955, 12.406], [6.708, 7.78, 6.479], [5.917, 6.854, 15.271], [10.24, 1.998, 10.948], [10.029, 4.896, 9.74], [5.007, 6.373, 14.052], [4.723, 1.882, 15.05], [4.824, 8.987, 5.331], [7.979, 6.825, 6.897], [5.247, 2.22, 11.961], [4.717, 6.052, 9.971], [0.616, 5.393, 10.891], [10.348, 5.186, 8.132], [2.234, 0.601, 9.727], [8.367, 7.328, 9.828], [9.706, 1.882, 7.853], [1.209, 1.668, 10.367], [0.996, 9.923, 11.671], [8.709, 5.768, 10.094], [5.014, 4.557, 7.647], [4.711, 2.1, 10.485], [10.426, 5.354, 6.517], [1.465, 5.712, 6.065], [9.998, 6.27, 14.949], [2.073, 9.482, 9.336], [2.702, 5.34, 8.342], [9.775, 3.377, 10.191], [10.083, 3.88, 5.96], [10.068, 1.941, 12.53], [9.359, 0.531, 8.687], [7.016, 2.098, 5.837], [4.957, 0.007, 5.938], [5.346, 5.989, 5.389], [6.513, 0.741, 8.307], [1.21, 9.049, 7.971], [5.143, 7.518, 5.998], [9.977, 2.309, 6.306], [6.868, 7.558, 10.384], [0.788, 7.583, 12.264], [9.744, 5.839, 13.377], [9.336, 6.486, 6.021], [7.905, 10.429, 8.326], [3.621, 0.836, 10.517], [2.366, 6.455, 7.216], [0.948, 1.643, 5.971], [5.587, 6.491, 12.525], [5.98, 1.258, 9.746], [7.331, 5.355, 7.086], [9.328, 9.455, 13.051], [8.602, 1.874, 5.497], [4.138, 3.449, 9.76], [1.222, 7.476, 7.761], [6.362, 3.542, 5.437], [3.753, 7.246, 6.862], [2.174, 0.802, 6.651], [5.426, 7.121, 11.02], [5.979, 4.816, 6.367], [10.334, 9.829, 8.246], [5.356, 10.391, 7.536], [4.13, 4.898, 8.964], [1.809, 9.721, 6.623], [4.624, 8.509, 11.226], [2.287, 6.246, 14.656], [3.577, 0.885, 5.831], [9.28, 0.851, 10.262], [7.46, 1.294, 13.733], [10.282, 8.9, 11.87], [8.545, 7.534, 8.216], [7.617, 5.505, 21.963], [8.203, 4.347, 18.423], [2.365, 6.624, 22.26], [2.341, 7.083, 20.051], [3.752, 10.448, 13.333], [9.367, 1.372, 22.261], [5.908, 9.272, 20.026], [7.615, 8.031, 21.771], [5.975, 3.803, 16.401], [4.115, 4.04, 23.36], [4.107, 2.784, 21.777], [5.866, 7.997, 23.723], [2.365, 1.375, 22.261], [7.41, 9.454, 18.062], [5.867, 6.623, 22.255], [4.114, 9.29, 23.358], [2.368, 5.19, 23.79], [0.48, 4.28, 18.141], [2.318, 1.602, 20.035], [0.612, 8.03, 21.774], [7.606, 8.132, 19.626], [9.277, 0.778, 14.014], [4.012, 3.665, 15.778], [5.868, 5.189, 23.783], [0.613, 2.781, 21.779], [9.295, 9.317, 19.774], [7.505, 2.895, 19.613], [5.866, 1.373, 22.26], [9.366, 2.745, 23.731], [2.363, 7.997, 23.729], [5.865, 10.437, 23.786], [2.366, 10.439, 23.787], [4.115, 0.258, 21.968], [7.615, 2.781, 21.776], [5.684, 10.489, 16.564], [0.443, 8.12, 19.647], [9.353, 5.855, 17.739], [0.77, 2.877, 19.642], [4.077, 3.008, 19.586], [3.812, 9.654, 18.736], [8.723, 10.323, 15.834], [0.615, 9.286, 23.358], [7.616, 9.285, 23.356], [9.366, 10.436, 23.788], [4.085, 6.768, 18.129], [5.884, 9.594, 14.305], [5.923, 6.775, 20.115], [2.443, 0.404, 17.921], [9.363, 6.743, 19.989], [7.616, 0.256, 21.969], [5.736, 0.192, 18.586], [2.371, 5.651, 18.272], [9.365, 7.994, 23.726], [4.286, 7.976, 19.713], [2.025, 2.898, 15.746], [7.617, 4.039, 23.356], [0.923, 7.094, 14.975], [9.365, 5.188, 23.785], [4.155, 1.629, 18.115], [0.616, 4.037, 23.363], [5.805, 4.047, 19.627], [5.865, 2.748, 23.728], [3.802, 4.186, 17.823], [0.616, 0.254, 21.968], [0.618, 5.503, 21.969], [2.364, 2.748, 23.733], [9.368, 6.622, 22.256], [4.107, 8.033, 21.774], [0.709, 1.754, 17.861], [4.115, 5.507, 21.968], [5.83, 1.584, 20.154], [2.831, 10.33, 16.102], [0.953, 9.652, 18.449], [4.423, 4.876, 14.271], [10.086, 4.928, 15.916], [3.486, 7.246, 14.062], [9.325, 0.218, 17.998], [6.868, 1.891, 15.845], [7.406, 1.586, 18.074], [0.433, 3.149, 16.403], [2.374, 4.248, 19.854], [4.349, 0.07, 15.094], [1.813, 5.385, 13.307], [5.855, 0.221, 12.45], [2.618, 5.502, 16.056], [9.64, 2.213, 15.556], [2.797, 8.883, 12.307], [8.94, 7.077, 15.84], [7.597, 6.911, 17.956], [5.932, 5.421, 17.916], [9.406, 1.974, 20.006], [7.166, 8.65, 15.898], [0.634, 6.863, 18.04]]}, "structure_after_r2SCAN": {"cell_angstrom": [10.5, 10.5, 29.0], "elements": "O O O O Si O O Si Si Si O O Si O O O O Si Si O O O O O Si Si O Si O O O O O Si Si Si O Si Si Si Si O O O O O O Si O O O O O O O O O O Si Si Si O O Si O O Si O O O Si O O O Hf O O Hf O O O Hf O O Hf O Hf Hf O O O O Hf Hf Hf O O O Hf Hf O O O O O O O Hf Hf Hf Hf O O Hf Hf O O O O Hf O O Hf Hf O Hf O Hf O O O Hf O O O O O O Hf O O O O O O O O O Y Y O Ti O Ti O Y O O Y O O Y O Y O", "tags": "010010111110011101101110100110101000000001110010011010100001000001101110212112121222212221121112211222222211111112221111121121121212121222221211111111111111111111111", "positions_angstrom": [[6.782, 2.084, 7.45], [9.448, 8.344, 10.512], [2.41, 1.189, 8.247], [6.141, 0.869, 5.21], [0.649, 5.915, 12.193], [6.708, 7.78, 6.479], [5.876, 6.7, 15.196], [10.233, 2.01, 10.925], [10.023, 4.862, 9.699], [5.001, 6.307, 13.915], [4.719, 1.742, 14.791], [4.824, 8.987, 5.331], [7.979, 6.825, 6.897], [5.264, 2.174, 11.949], [4.746, 6.07, 9.918], [0.729, 5.326, 10.704], [10.348, 5.186, 8.132], [2.217, 0.607, 9.723], [8.416, 7.321, 9.81], [9.706, 1.882, 7.853], [1.193, 1.693, 10.323], [1.015, 9.936, 11.617], [8.756, 5.775, 10.122], [5.014, 4.557, 7.647], [4.7, 2.11, 10.487], [10.426, 5.354, 6.517], [1.465, 5.712, 6.065], [10.017, 6.205, 14.671], [2.083, 9.475, 9.334], [2.702, 5.34, 8.342], [9.716, 3.368, 10.18], [10.083, 3.88, 5.96], [10.124, 1.95, 12.503], [9.359, 0.531, 8.687], [7.016, 2.098, 5.837], [4.957, 0.007, 5.938], [5.346, 5.989, 5.389], [6.513, 0.741, 8.307], [1.21, 9.049, 7.971], [5.143, 7.518, 5.998], [9.977, 2.309, 6.306], [6.927, 7.574, 10.349], [0.878, 7.536, 12.032], [9.784, 5.804, 13.094], [9.336, 6.486, 6.021], [7.905, 10.429, 8.326], [3.61, 0.849, 10.491], [2.366, 6.455, 7.216], [0.948, 1.643, 5.971], [5.648, 6.5, 12.43], [5.966, 1.24, 9.742], [7.331, 5.355, 7.086], [9.389, 9.295, 12.975], [8.602, 1.874, 5.497], [4.134, 3.461, 9.769], [1.222, 7.476, 7.761], [6.362, 3.542, 5.437], [3.753, 7.246, 6.862], [2.174, 0.802, 6.651], [5.484, 7.132, 10.938], [5.979, 4.816, 6.367], [10.334, 9.829, 8.246], [5.356, 10.391, 7.536], [4.13, 4.898, 8.964], [1.809, 9.721, 6.623], [4.703, 8.534, 11.076], [2.296, 6.188, 14.433], [3.577, 0.885, 5.831], [9.28, 0.842, 10.264], [7.496, 1.08, 13.498], [10.347, 8.853, 11.769], [8.545, 7.534, 8.216], [7.602, 5.34, 21.592], [8.209, 4.202, 18.064], [2.35, 6.46, 21.889], [2.328, 6.928, 19.704], [3.779, 10.391, 13.09], [9.352, 1.208, 21.89], [5.89, 9.132, 19.685], [7.6, 7.867, 21.4], [5.935, 3.702, 16.052], [4.1, 3.876, 22.989], [4.092, 2.619, 21.406], [5.851, 7.832, 23.352], [2.35, 1.211, 21.89], [7.414, 9.346, 17.757], [5.852, 6.458, 21.884], [4.1, 9.125, 22.987], [2.353, 5.026, 23.419], [0.465, 4.144, 17.821], [2.316, 1.439, 19.676], [0.597, 7.866, 21.403], [7.584, 7.993, 19.277], [9.316, 0.648, 13.854], [3.973, 3.511, 15.45], [5.854, 5.024, 23.412], [0.598, 2.617, 21.408], [9.29, 9.147, 19.452], [7.481, 2.779, 19.25], [5.852, 1.209, 21.889], [9.351, 2.581, 23.36], [2.348, 7.833, 23.358], [5.85, 10.273, 23.415], [2.352, 10.275, 23.416], [4.1, 0.094, 21.597], [7.6, 2.616, 21.405], [5.751, 10.368, 16.22], [0.445, 7.976, 19.291], [9.336, 5.734, 17.439], [0.772, 2.722, 19.289], [4.075, 2.865, 19.22], [3.817, 9.517, 18.372], [8.812, 10.184, 15.616], [0.6, 9.122, 22.987], [7.601, 9.121, 22.986], [9.352, 10.271, 23.417], [4.051, 6.627, 17.785], [5.857, 9.366, 14.001], [5.9, 6.633, 19.75], [2.437, 0.268, 17.577], [9.357, 6.574, 19.621], [7.601, 0.092, 21.598], [5.726, 0.054, 18.244], [2.35, 5.505, 17.951], [9.35, 7.83, 23.355], [4.268, 7.839, 19.352], [1.969, 2.764, 15.38], [7.602, 3.875, 22.985], [0.932, 7.046, 14.715], [9.35, 5.024, 23.414], [4.145, 1.492, 17.739], [0.601, 3.873, 22.992], [5.79, 3.912, 19.224], [5.85, 2.584, 23.357], [3.765, 4.03, 17.476], [0.601, 0.09, 21.597], [0.603, 5.339, 21.598], [2.35, 2.583, 23.362], [9.353, 6.458, 21.885], [4.092, 7.869, 21.403], [0.73, 1.624, 17.511], [4.1, 5.342, 21.598], [5.808, 1.445, 19.796], [2.825, 10.145, 15.776], [0.964, 9.535, 18.163], [4.401, 4.808, 14.02], [10.117, 4.847, 15.598], [3.507, 7.199, 13.899], [9.328, 0.116, 17.743], [6.879, 1.837, 15.545], [7.376, 1.47, 17.737], [0.402, 3.052, 16.091], [2.366, 4.087, 19.526], [4.372, -0.076, 14.831], [1.87, 5.329, 13.085], [5.877, 0.098, 12.209], [2.564, 5.376, 15.792], [9.51, 2.151, 15.362], [2.841, 8.841, 12.098], [8.929, 6.979, 15.536], [7.585, 6.791, 17.618], [5.903, 5.34, 17.503], [9.394, 1.808, 19.639], [7.197, 8.552, 15.6], [0.631, 6.733, 17.691]]}, "run_times": ["melt and quench of 2 cells with the learned potential PET-MAD, 64 runs (165 atoms): 2,120 to 9,281 s each on 4 vCPUs (AMD EPYC, Intel Xeon).", "r²SCAN relaxation, 128 runs (165 atoms): 113 to 1,138 s each on 16 vCPUs (AMD EPYC, Intel Xeon).", "HSE06 single point, 4 runs (165 atoms): 720 to 931 s each on 16 vCPUs (Intel Xeon)."]}